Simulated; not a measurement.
{"title": "NH₃ replacing I on (*Ge)₂(*GeI)GeI, on Ge(100)-(2×1), with one I on each dimer atom", "sort": "exchange of an end group", "process": "chemical etching, by neutral molecules or atoms in a vacuum, with no ions, light or solvent", "equation": "(*Ge)₂(*GeI)GeI + NH₃(g) → (*Ge)₂(*GeI)Ge(NH₂) + HI(g)", "notation": "A star marks an atom that is bound to the rest of the solid, a dot a dangling bond, and (g) one molecule or atom in the gas.", "surface": "Ge(100)-(2×1), with one I on each dimer atom. It was made from the H-ended face, with I in place of each H.", "molecules": ["NH₃, ammonia"], "series": [{"series": "A molecule breaks one of a surface atom's bonds (the proton's relay: none; the surface: Ge(100)-(2×1), with one I on each dimer atom; the site: 1; the bond: to I; the atom's end groups: I; the atom's bonds to the solid: 3)", "what_changes": "the etchant", "here": "NH₃"}, {"series": "A molecule breaks one of a surface atom's bonds (the etchant: NH₃; the proton's relay: none; the atom's end groups: I; the atom's bonds to the solid: 3; the kind of bond: an end group's)", "what_changes": "the surface and its site", "here": "Ge(100)-(2×1), with one I on each dimer atom; site 1; (*Ge)₂(*GeI)GeI; bond to I"}, {"series": "A molecule breaks one of a surface atom's bonds (the etchant: NH₃; the proton's relay: none; the surface: Ge(100)-(2×1), with one X on each dimer atom; the site: 1; the bond: to X; the atom's end groups: X; the atom's bonds to the solid: 3)", "what_changes": "the halogen X", "here": "I"}], "method": {"slab": "The slab was cut from the bulk crystal, with 7 atomic layers and an H-capped back. The lowest 2 layers and their H are held. For this record DFT relaxed all but the 32 held atoms of the slab's 80 (Ge₅₆H₁₆I₈), in a periodic cell of 11.31 by 11.31 Å at 90° (1.28 nm²) that is 27.5 Å high. The cell's sides and the held atoms' places were set beforehand, with our DFT code, another plane-wave PAW code.", "dft": "Plane-wave PAW DFT in VASP 6.6.1, with a cutoff of 500 eV, a 2×2 mesh of k-points shifted from Γ by 0.5 and 0.5 of a step, Gaussian smearing of 0.01 eV and a dipole correction. Each gas is one molecule in a box, at the same cutoff. The PAW datasets are VASP's Ge_GW, Ge_d, H_GW, I and N_GW_new, whose projectors are applied in real space on slabs. Of an element's two, the one with the d shell as valence is for its atoms in the bonds that the search named, those that leave, those bound to N, O or F before the step, and a gas's. Structures were converged on r²SCAN+rVV10's own forces, to 0.045 eV/Å unless a doubt says otherwise, by our optimiser, in which a learned potential only chooses the next point. Each energy is then a single point from a fresh start, with its total moment held at a whole number. Where a closed shell on a slab had orbitals that polarise easily, or a narrow gap, a start with opposed moments was tried too, and a triplet if that won, if the gap was narrow or, in r²SCAN+rVV10, if one atom had filled and empty levels close together. A molecule with a small gap was tried at other total moments. Other methods began from r²SCAN+rVV10's moments, and on a slab kept an open shell's total. The lowest state is given, and that search can miss a lower one. The values in HSE06-D3(BJ), rev-vdW-DF2 and RPBE are such single points on r²SCAN+rVV10's structures, and not those methods' own minima or saddles. RPBE has no dispersion term, so can put a state that dispersion binds, as it does a large adsorbed molecule, far too high. Short launches in RPBE start each run, seed its spins, and print the charges of r²SCAN+rVV10's orbitals, which they then hold still. Their energies and forces, of which VASP can warn, aren't used. HSE06's exact exchange is on VASP's coarser grid (PRECFOCK = Fast), which by an estimate puts about 1% of such cases off by 0.02 to 0.05 eV, or over 10% of a small value.", "search": "Paths were searched with the potential PET-MAD (PET-MAD-S 1.6, learned from r²SCAN without spin), with D3(BJ) added. From 1 choice of reacting atoms it relaxed 103 poses with the bonds half made, tried to climb from 12 of them to saddles, and drove the bonds from 10 other starts, and found 10 paths, repeats included. 7 of the lowest paths were then tried in DFT. The record gives one that runs downhill from the gas if there is one, and otherwise the lowest, preferring those without side reactions. Each saddle has a negative curvature in DFT, and was followed down on both sides. A lower path, or another reaction altogether, may exist. Any barrier between the gas and the path's start wasn't searched for in DFT. Beside those counts, a second search from 28 new starts, with another learned potential, offered DFT two further paths. The path that is given came from it. The lowest product was also sought by a second search, from new starts.", "clusters": "A value “on a cluster” is the slab's in HSE06-D3(BJ), plus the named method's less HSE06-D3(BJ)'s on H12Ge4IN, which is cut from each structure around the reacting atoms, with H on its 9 cut bonds. A gas is its own cluster. Those runs are PySCF's, all-electron and scalar-relativistic (X2C), with density fitting and no counterpoise correction. The functionals are in x2c-TZVPPall with added diffuse functions, and the VV10 and rVV10 terms are evaluated on densities that were converged without them. CCSD(T) is on restricted Hartree–Fock orbitals in x2c-TZVPPall, with a frozen core, and without the empty natural orbitals that MP2 and HSE06 hardly fill. MP2 adds those orbitals and the step to x2c-QZVPPall with diffuse functions, without extrapolating. Whatever the cluster leaves out, such as most of a molecule's binding by dispersion, stays the hybrid's. As a test of the cut, the change from r²SCAN+rVV10 to HSE06-D3(BJ) in the reaction energy differs by 0.12 eV between cluster and slab, or 14% of that value. In six steps of deposition, ωB97M-V's values on a cluster lay a mean 0.07 eV (6%) from its values on the whole slab in our DFT code, mostly binding more, and 0.19 eV (25%) for one adsorption.", "zero_point_terms": "They are harmonic, from the vibrations of 9 atoms at and around the reacting bonds, with all the others held. DFT's are from central differences of 0.03 Å, which soften the turning of an X–H, so that a free H₂'s or HF's reads up to about 200i cm⁻¹. "}, "known_errors": ["Where 17 saddles from the same search were set against experiments, mostly for small molecules on silicon and metals, r²SCAN+rVV10's energy from the gas was off by 0.38 eV on average (70% of their mean size), and too low in 16. Against seven measured activation energies of eliminations from silanes, halodisilanes and germanes in the gas, r²SCAN+rVV10 with zero-point terms was off by 0.18 eV on average (8%), and missed our mark on the changes between like reactions (0.28 eV off, or about 100% of their mean size). On those molecules ωB97M-V (7%) and CCSD(T) (5%) met our marks. The highest step of one atom's removal didn't predict the measured activation energies of eight whole etches of Si and SiO₂, and missed our mark. Three of those, all by halogens or their atoms, had a stage for which no path to a stable product was found, and the other five were off by 0.8 eV on average (about 80%). These checks, and any counts of repeated searches, are from calculations in our DFT code, another code. The quickest 26 of 28 steps that were searched afresh in both codes had the same sort of outcome, though in one a search found only a part of the path. Their r²SCAN+rVV10 barriers and other energies differed by a mean 0.018 eV (under 2%), and by at most 0.05 eV but for two reaction energies (0.13 and 0.28 eV), whose searches probably found different products. The other 2 weren't compared.", "In a random 44 steps with a whole barrier, a harder search from another seed moved that by a mean 0.04 eV (3%), and lowered no highest saddle by over 0.05 eV, but in two it found only a barrier 0.3 or 0.5 eV (5 or 48%) higher. Of eight with a partial or stray path, it lowered one by 1.05 eV (75% of those barriers' mean). Of 11 with no barrier, it gave a saddle in one. ", "Energies are electronic ones, extrapolated to no smearing, with no zero-point, thermal or entropy terms and no spin–orbit coupling. They hold for this slab and coverage, and the slab's size wasn't varied for this case."], "doubts": ["Some of these results are doubtful; see the notes after them."], "reacting_bonds": {"mechanism_searched": "The reacting Ge atom gains NH₂, and the I atom from which it parts gains H.", "site_and_mechanism": "directly", "bonds_to_form": ["Ge49–N81", "I73–H82"], "bonds_to_break": ["N81–H82", "Ge49–I73"]}, "outcome": "Three saddles were found on the path. After that the atoms had to be dragged into the product's bonding, and fell out of it when they were let go, so the path's end is no minimum. The path's end lies 0.07 eV above saddle 1, so the whole step needs more than its barrier. The step's largest rise is from the adsorbed complex to the products apart.", "values": [{"quantity": "barrier, for a part of the step", "definition": "The energy of saddle 1 less that of the adsorbed complex. It's the path's largest rise from a minimum to a later saddle. The path itself starts 0.04 eV above the latter, and no barrier between those two was calculated. Each method takes its own largest such value, among the sound states that it calculated, so in CCSD(T) on a cluster and ωB97M-V on a cluster it's from the adsorbed complex to saddle 3.", "eV": {"r²SCAN+rVV10": 0.8, "CCSD(T) on a cluster": 0.92, "HSE06-D3(BJ)": 0.77, "rev-vdW-DF2": 0.71, "RPBE": 1.12, "ωB97M-V on a cluster": 0.81}, "agreement": "The slab's 3 methods with dispersion span 0.09 eV, or 11% of r²SCAN+rVV10's value.", "zero_point_term_to_add_eV": {"r²SCAN+rVV10": 0.04}}, {"quantity": "saddle's energy from the gas, for a part of the step", "definition": "The energy of saddle 1 less that of the reactants apart. It's negative where the saddle lies below the gas's level. Each method takes its own largest such value, among the sound states that it calculated, so in CCSD(T) on a cluster and ωB97M-V on a cluster it's from the reactants apart to saddle 3.", "eV": {"r²SCAN+rVV10": 0.59, "CCSD(T) on a cluster": 0.73, "HSE06-D3(BJ)": 0.56, "rev-vdW-DF2": 0.52, "RPBE": 1.18, "ωB97M-V on a cluster": 0.61}, "agreement": "The slab's 3 methods with dispersion agree on the sign, and span 0.07 eV, or 12% of r²SCAN+rVV10's value. RPBE, without dispersion, has the same sign as r²SCAN+rVV10.", "zero_point_term_to_add_eV": {"r²SCAN+rVV10": 0.07}}, {"quantity": "largest rise", "definition": "Each method's own largest rise from one state to a later one, between the reactants and the products, among the states that it calculated. In r²SCAN+rVV10 it's from the adsorbed complex to the products apart.", "eV": {"r²SCAN+rVV10": 1.06, "CCSD(T) on a cluster": 1.13, "HSE06-D3(BJ)": 1.25, "rev-vdW-DF2": 1.11, "RPBE": 1.18, "ωB97M-V on a cluster": 1.15}, "agreement": "The slab's 3 methods with dispersion span 0.19 eV, or 18% of r²SCAN+rVV10's value.", "zero_point_term_to_add_eV": {"r²SCAN+rVV10": -0.14}}, {"quantity": "adsorption energy", "definition": "The energy of the adsorbed complex less that of the reactants apart. It's negative where the gas binds, before it reacts. Only places near the reacting sites were searched.", "eV": {"r²SCAN+rVV10": -0.21, "CCSD(T) on a cluster": -0.2, "HSE06-D3(BJ)": -0.21, "rev-vdW-DF2": -0.19, "RPBE": 0.06, "ωB97M-V on a cluster": -0.2}, "agreement": "The slab's 3 methods with dispersion agree on the sign, and span 0.02 eV, or 10% of r²SCAN+rVV10's value. RPBE, without dispersion, has the opposite sign to r²SCAN+rVV10.", "zero_point_term_to_add_eV": {"r²SCAN+rVV10": 0.03}}, {"quantity": "reaction energy", "definition": "The energy of the products apart less that of the reactants apart. It's negative where the step releases energy. The surface after was relaxed from this path's end, and may not be in its lowest form.", "eV": {"r²SCAN+rVV10": 0.85, "CCSD(T) on a cluster": 0.94, "HSE06-D3(BJ)": 1.04, "rev-vdW-DF2": 0.93, "RPBE": 0.6, "ωB97M-V on a cluster": 0.96}, "agreement": "The slab's 3 methods with dispersion agree on the sign, and span 0.19 eV, or 22% of r²SCAN+rVV10's value. RPBE, without dispersion, has the same sign as r²SCAN+rVV10.", "zero_point_term_to_add_eV": {"r²SCAN+rVV10": -0.12}}, {"quantity": "reaction energy to the lowest product found", "definition": "The same equation's energy, to the lowest product of a separate search over sites and conformers, which a learned potential proposed and DFT relaxed. No path to that product was calculated. This case's series take this value. Its route or site: directly. In it Ge49 is bonded to N81, Ge41, Ge42 and Ge52; N81 is bonded to H84, H83 and Ge49.", "eV": {"r²SCAN+rVV10": 0.79, "HSE06-D3(BJ)": 0.99, "rev-vdW-DF2": 0.86, "RPBE": 0.54}, "agreement": "The slab's 3 methods with dispersion agree on the sign, and span 0.20 eV, or 25% of r²SCAN+rVV10's value. RPBE, without dispersion, has the same sign as r²SCAN+rVV10."}], "notes": ["Where two minima follow each other on the path, the saddle between them wasn't located. They can differ in conformation or in bonding.", "No rate is given, since the barrier or the vibrations that were calculated don't support one."], "states": {"about": "All of these are r²SCAN+rVV10's, unless a key names another method. An atom's number is its place in the cell, and a bonded neighbour is any atom within about 1.3 times the sum of the covalent radii, which at a saddle can be a mere contact. Energies count from the surface before the step, with any arriving gas far away. An imaginary wavenumber is from DFT's curvature along a direction that the optimiser's model gave, so its size is roughly a lower limit. Stiff vibrations are the harmonic ones above 1300 cm⁻¹, of the atoms around the reacting bonds alone. A slab's gap and edges are those of the whole thin slab at its k-points, surface states and underside included, so they aren't the material's own. Those points omit Γ, so they can overstate even the slab's gap, and serve only to compare states. Where a molecule has no bound empty level, its LUMO is a state of its box. The dipole is the whole cell's, and is positive where its positive end is on top. Bader's charges are left out where their basins were doubtful, and on a slab with covalent bonds between like atoms, where their signs can mislead. Hirshfeld's are on another scale, and are usually several times smaller. ", "in_order": [{"state": "the surface before the step", "is": "a minimum", "lengths_Å": {"Ge49–I73": 2.52}, "bonded_neighbours_Å": {"Ge49": "Ge41 2.43, Ge42 2.43, Ge52 2.52, I73 2.52", "I73": "Ge49 2.52"}, "hirshfeld_charges_e": {"Ge49": 0.04, "I73": -0.05}, "gap_eV": {"r²SCAN+rVV10": 1.13, "HSE06-D3(BJ)": 1.51}, "band_edges_from_the_vacuum_eV": {"r²SCAN+rVV10": {"highest_filled": -5.54, "lowest_empty": -4.41}, "HSE06-D3(BJ)": {"highest_filled": -5.8, "lowest_empty": -4.29}}, "dipole_e_Å": -0.6}, {"state": "the arriving gas", "is": "a molecule of NH₃", "lengths_Å": {"N81–H82": 1.01}, "stiff_vibrations_per_cm": [1663, 1665, 3449, 3570, 3574], "bonded_neighbours_Å": {"N81": "H83 1.01, H82 1.01, H84 1.01", "H82": "N81 1.01"}, "hirshfeld_charges_e": {"N81": -0.3, "H82": 0.1}, "homo_lumo_gap_eV": {"r²SCAN+rVV10": 6.21, "HSE06-D3(BJ)": 6.75}}, {"state": "the adsorbed complex", "is": "a minimum off the path, the lowest that was found with the gas whole, which may lie at another site", "energy_eV": -0.21, "lengths_Å": {"N81–H82": 1.02, "N81–I77": 3.18, "H82–I73": 3.13}, "stiff_vibrations_per_cm": [1645, 1649, 3428, 3550, 3565], "bonded_neighbours_Å": {"I73": "Ge49 2.53", "I77": "Ge53 2.51", "N81": "H84 1.01, H83 1.01, H82 1.02", "H82": "N81 1.02"}, "hirshfeld_charges_e": {"I73": -0.05, "I77": -0.02, "N81": -0.28, "H82": 0.07}, "gap_eV": {"r²SCAN+rVV10": 1.13, "HSE06-D3(BJ)": 1.51}, "dipole_e_Å": -0.4}, {"state": "the path's start", "is": "a minimum", "energy_eV": -0.17, "lengths_Å": {"Ge49–N81": 6.09, "I73–H82": 3.54, "N81–H82": 1.01, "Ge49–I73": 2.52}}, {"state": "saddle 1", "is": "a saddle", "energy_eV": 0.59, "lengths_Å": {"Ge49–N81": 4.02, "I73–H82": 3.11, "N81–H82": 1.01, "Ge49–I73": 2.53}, "angles_deg": {"H82–N81–Ge49": 90, "I73–Ge49–N81": 54, "N81–H82–I73": 89, "Ge49–I73–H82": 94}, "stiff_vibrations_per_cm": [1625, 1636, 3433, 3562, 3578], "bonded_neighbours_Å": {"Ge49": "Ge42 2.48, Ge41 2.49, Ge52 2.52, I73 2.53", "I73": "Ge49 2.53", "N81": "H83 1.01, H82 1.01, H84 1.01", "H82": "N81 1.01"}, "hirshfeld_charges_e": {"Ge49": 0.07, "I73": -0.01, "N81": -0.32, "H82": 0.06}, "gap_eV": {"r²SCAN+rVV10": 1.12, "HSE06-D3(BJ)": 1.49}, "dipole_e_Å": -0.53}, {"state": "intermediate 1", "is": "a minimum", "energy_eV": -0.04, "lengths_Å": {"Ge49–N81": 3.26, "I73–H82": 2.74, "N81–H82": 1.02, "Ge49–I73": 2.56}, "other_bonds_since_the_reactants": "Ge41–N81 formed"}, {"state": "saddle 2", "is": "a saddle", "energy_eV": 0.41, "lengths_Å": {"Ge49–N81": 2.59, "I73–H82": 3.03, "N81–H82": 1.02, "Ge49–I73": 2.58}, "angles_deg": {"H82–N81–Ge49": 101, "I73–Ge49–N81": 75, "N81–H82–I73": 87, "Ge49–I73–H82": 63}, "stiff_vibrations_per_cm": [1606, 1616, 3358, 3454, 3482], "bonded_neighbours_Å": {"Ge49": "Ge41 2.46, Ge42 2.50, Ge52 2.56, I73 2.58", "I73": "Ge49 2.58", "N81": "H83 1.02, H84 1.02, H82 1.02", "H82": "N81 1.02"}, "hirshfeld_charges_e": {"Ge49": 0.11, "I73": -0.05, "N81": -0.25, "H82": 0.06}, "gap_eV": {"r²SCAN+rVV10": 1.1, "HSE06-D3(BJ)": 1.48}, "dipole_e_Å": -0.56}, {"state": "intermediate 2", "is": "a minimum", "energy_eV": 0.2, "lengths_Å": {"Ge49–N81": 2.14, "I73–H82": 3.08, "N81–H82": 1.02, "Ge49–I73": 2.64}}, {"state": "saddle 3", "is": "a saddle", "energy_eV": 0.52, "lengths_Å": {"Ge49–N81": 1.99, "I73–H82": 2.47, "N81–H82": 1.04, "Ge49–I73": 3.36}, "angles_deg": {"H82–N81–Ge49": 107, "I73–Ge49–N81": 66, "N81–H82–I73": 121, "Ge49–I73–H82": 48}, "stiff_vibrations_per_cm": [1509, 1587, 3136, 3305, 3391], "bonded_neighbours_Å": {"Ge49": "N81 1.99, Ge41 2.49, Ge42 2.49, Ge52 2.54", "I73": "none", "N81": "H84 1.02, H83 1.03, H82 1.04, Ge49 1.99", "H82": "N81 1.04"}, "hirshfeld_charges_e": {"Ge49": 0.15, "I73": -0.36, "N81": -0.16, "H82": 0.08}, "gap_eV": {"r²SCAN+rVV10": 0.86, "HSE06-D3(BJ)": 1.29}, "dipole_e_Å": -0.88}, {"state": "intermediate 3", "is": "a minimum", "energy_eV": -0.16, "lengths_Å": {"Ge49–N81": 1.99, "I73–H82": 3.11, "N81–H82": 1.03, "Ge49–I73": 5.39}}, {"state": "the path's end", "is": "no minimum, but the point to which the atoms were dragged", "energy_eV": 0.66, "lengths_Å": {"Ge49–N81": 1.84, "I73–H82": 1.62, "N81–H82": 2.84, "Ge49–I73": 6.16}}, {"state": "the surface after the step", "is": "a minimum", "lengths_Å": {"Ge49–N81": 1.83}, "stiff_vibrations_per_cm": [1548, 3437, 3524], "bonded_neighbours_Å": {"Ge49": "N81 1.83, Ge41 2.44, Ge42 2.47, Ge52 2.51", "N81": "H83 1.02, H84 1.02, Ge49 1.83"}, "hirshfeld_charges_e": {"Ge49": 0.15, "N81": -0.3}, "gap_eV": {"r²SCAN+rVV10": 1.13, "HSE06-D3(BJ)": 1.52}, "band_edges_from_the_vacuum_eV": {"r²SCAN+rVV10": {"highest_filled": -5.45, "lowest_empty": -4.32}, "HSE06-D3(BJ)": {"highest_filled": -5.74, "lowest_empty": -4.22}}, "dipole_e_Å": -0.56}, {"state": "the leaving gas", "is": "a molecule of HI", "lengths_Å": {"I73–H82": 1.61}, "stiff_vibrations_per_cm": [2343], "bonded_neighbours_Å": {"I73": "H82 1.61", "H82": "I73 1.61"}, "hirshfeld_charges_e": {"I73": -0.04, "H82": 0.04}, "homo_lumo_gap_eV": {"r²SCAN+rVV10": 5.6, "HSE06-D3(BJ)": 6.19}}]}, "structures": {"about": "Positions in Å of the reacting groups and the atoms that hold them, with the vacuum along +z. The minima and saddles are r²SCAN+rVV10's. The slab is periodic in its plane, so two bonded atoms may be printed a cell apart.", "the path's start": "Ge41 4.33 4.21 14.01; Ge42 7.11 6.99 14.01; Ge49 6.22 5.09 15.32; Ge52 8.00 3.31 15.24; I73 5.92 5.42 17.80; N81 3.46 6.91 20.43; H82 3.91 6.03 20.66; H83 3.71 7.57 21.16; H84 2.46 6.76 20.50", "saddle 1": "Ge41 4.31 4.24 14.19; Ge42 7.13 6.96 13.95; Ge49 6.31 5.11 15.39; Ge52 8.04 3.29 15.20; I73 6.56 5.58 17.86; N81 3.32 5.35 18.06; H82 3.71 4.56 18.57; H83 3.72 6.19 18.45; H84 2.32 5.38 18.25", "saddle 2": "Ge41 4.36 4.13 14.01; Ge42 7.07 6.94 14.08; Ge49 6.12 5.08 15.45; Ge52 8.00 3.36 15.22; I73 6.25 5.06 18.03; N81 3.85 6.03 16.24; H82 3.49 5.25 16.80; H83 4.09 6.76 16.91; H84 3.06 6.39 15.71", "saddle 3": "Ge41 4.37 4.19 14.02; Ge42 7.12 6.93 13.98; Ge49 6.24 5.08 15.40; Ge52 8.04 3.29 15.23; I73 6.74 4.31 18.63; N81 5.25 6.24 16.67; H82 5.01 5.65 17.50; H83 5.87 6.97 17.03; H84 4.41 6.68 16.29", "the surface after the step": "Ge41 4.32 4.19 14.00; Ge42 7.11 6.98 13.99; Ge49 6.14 5.14 15.33; Ge52 7.93 3.39 15.29; N81 5.70 5.37 17.09; H83 6.43 5.85 17.61; H84 4.83 5.88 17.21"}, "notes_on_the_results": {"doubts": ["At saddle 1 none of the step's own bonds is clearly forming or breaking: each is either well beyond a bond's length or little changed by the unstable mode, in which H83 moves most. So it's either a very loose saddle or that of another motion on the way, such as a group's turning. Values that rest on it are this path's, and a better path may lie lower."]}, "run_times": ["search for the step's paths with the learned potential PET-MAD and D3(BJ) (84 atoms): 1,761 s on 16 vCPUs (Intel Xeon).", "starts for a second search with the learned potential PET-MAD and D3(BJ) (84 atoms): 250 s on 8 vCPUs (AMD EPYC).", "searches for saddles and their ends with a learned potential, and not DFT (84 atoms): 166 s on one shared H100.", "single points on a second search's paths with the learned potential PET-MAD and D3(BJ) (84 atoms): 60 s on 4 vCPUs (Intel Xeon).", "search for the lowest product with the learned potential PET-MAD and D3(BJ) (84 atoms): 236 s on 16 vCPUs (AMD EPYC).", "first guesses at the step's saddles with the learned potential PET-MAD and D3(BJ) (84 atoms): 330 s on 16 vCPUs (AMD EPYC).", "relaxations with a learned potential, and not DFT (82 atoms): 26 s on one shared H100.", "checks of the proposed structures with the learned potential PET-MAD and D3(BJ) (84 atoms): 26 s on 8 vCPUs (Intel Xeon).", "single points of a molecule or a capped cluster in HSE06-D3(BJ), ωB97M-V, r²SCAN+rVV10, in a triple-zeta basis, in PySCF, 8 runs (2 to 18 atoms): 16 to 204 s each on 8 vCPUs (AMD EPYC, Intel Xeon).", "CCSD(T) of a molecule or a capped cluster in a triple-zeta basis, with MP2 in a quadruple-zeta one, in PySCF, 6 runs (14 to 18 atoms): 379 to 2,762 s each on 16 vCPUs (AMD EPYC).", "CCSD(T) of a molecule or a capped cluster in a triple-zeta basis, with MP2 in a quadruple-zeta one, in PySCF, 2 runs (2 to 4 atoms): 10 s each on 8 vCPUs (AMD EPYC, Intel Xeon)."]}